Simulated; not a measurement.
{"formula": "BeSiAs2", "space_group": "I-42d", "property": "point defect", "of": {"defect": "Be on Si's site"}, "method": {"name": "DD-RSH-CAM supercell at one k-point, with the atoms held where r²SCAN left them after a search in PBEsol, and corrected for its size", "program": "VASP 6.6.1, with our DFT code for the band gap and the permittivities, and pydefect 0.10.1 for the correction", "known_error": "This sort of defect wasn't checked systematically, but donors' levels deeper than 0.1 eV were 0.4 eV from measured ones on average, and anion vacancies' 0.2 eV."}, "notes": ["Charges from 0 to −2 were calculated, in a supercell of 48 atoms whose images lie 10.0 Å apart. There, at one mean-value k-point, away from Γ, VASP relaxed seven defect structures with PBEsol, and then, with r²SCAN, the best at each charge that the defect held. A relaxation stops, often at its first step in the second functional, once it is predicted to gain under 4 meV more in the first or 8 meV in the second, and that gain is counted. One that runs out of steps may have up to 50 meV left. The size correction (after Kumagai and Oba) uses a static permittivity of 10.5 to 10.8 by axis.", "The remaining notes are on the crystal's structure and ground state.", "The gap in r²SCAN is typically 20 to 30% too narrow, by our tests."], "caution": "Some of these results are doubtful; see the notes after them.", "values": {"stable_charges": null, "transition_levels": null}, "structure": {"cell": {"a": 5.334, "c": 10.646}, "sites": [["Be", "4a", 0, 0, 0], ["Si", "4b", 0, 0, 0.5], ["As", "8d", 0.2331, 0.25, 0.125]], "relaxed_in": "r²SCAN", "starting_structure": "a calculated one from the Materials Project"}, "ground_state": {"method": "r²SCAN", "program": "our DFT code", "energy_above_hull_meV_per_atom": 0, "magnetic_order": "none"}, "notes_on_the_results": {"notes": ["VASP then ran DD-RSH-CAM on three of the defect's structures and on the perfect cell, with the atoms held. Those are the states that were stable in r²SCAN or might become so, and the hybrid hasn't tested any other charge. The valence-band top is the perfect cell's highest level, moved by r²SCAN's step from its k-point to the true top, and the gap of 1.7 eV is DD-RSH-CAM's by our DFT code. DD-RSH-CAM's share of exact exchange falls from 100% at short range to 10% at long range, which is the inverse of the crystal's electronic permittivity, and is half way between at 0.4 Å.", "Its levels in DD-RSH-CAM aren't settled, since at a charge of 0 and −1 a carrier has a wide orbital, which in so small a cell gains up to 0.2 eV too much by exchange with itself.", "Counting from the valence-band top, the study from r²SCAN's energies, in HSE06's gap of 1.7 eV, has (0/−1) at 0.23 eV; (−1/−2) at 0.52 eV. That puts (0/−1) 1.43 eV and (−1/−2) 1.14 eV below HSE06's conduction-band bottom.", "These further numbers aren't settled. By DD-RSH-CAM's own states, at 0, −1 and −2, (0/−1) lies 0.43 eV above the valence-band top, and (−1/−2) lies 0.73 eV above the valence-band top. The energy of so spread a hole depends on the cell. At its one k-point, the perfect crystal's highest filled level lies 0.22 eV below the valence-band top, and the hole gains up to 0.20 eV by exchange with itself."]}, "run_times": {"this_property": ["Our DFT code, r²SCAN DFPT permittivity and Born charges with their ground state (8 atoms, 147 k-points, further k-points of its own for the field's response): 14 s on 16 vCPUs (AMD EPYC).", "Our DFT code, RPA@r²SCAN dielectric matrix at one q-point with its ground state (8 atoms, 4 k-points, 632 empty bands, 150 eV screening cutoff): 14 s on 16 vCPUs (AMD EPYC).", "Our DFT code, DD-RSH-CAM single point (8 atoms, 5×5×5 k-mesh): 37 s on 16 vCPUs (AMD EPYC).", "Our DFT code, DD-RSH-CAM's screened stand-in single point with band energies (8 atoms, 5×5×5 k-mesh, bands at 2 k-points): 68 s on 16 vCPUs (AMD EPYC).", "Our DFT code, r²SCAN single point (8 atoms, 75 k-points): 7 s on 4 vCPUs (AMD EPYC).", "Our DFT code, HSE06 single point with band energies (8 atoms, 5×5×5 k-mesh, bands at 2 k-points): 38 s on 16 vCPUs (AMD EPYC).", "Our DFT code, r²SCAN single point with band energies (8 atoms, 147 k-points, bands at 4 k-points): 8 s on 4 vCPUs (AMD EPYC).", "Our DFT code, r²SCAN DFPT Γ-point phonons, permittivity and Born charges with their ground state (8 atoms, 147 k-points, further k-points of its own for the field's response): 25 s on 16 vCPUs (AMD EPYC).", "pydefect, finite-size charge corrections, 7 runs: 2 to 3 s each on 4 vCPUs, summing to 16 s.", "Its runs, timed or not, include those on the perfect crystal, and the semilocal search for the defect's structures."]}}